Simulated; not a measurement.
{"formula": "Ca2ZnSb2", "space_group": "Cmc2_1", "property": "Seebeck coefficient against doping and temperature", "of": {"carriers": "electrons"}, "method": {"name": "Boltzmann equation at a constant relaxation time, on r²SCAN's bands with spin–orbit coupling and without rVV10", "program": "The DFT code and BoltzTraP2 26.3.1", "known_error": "In our tests on 18 doped crystals with gaps under 1 eV in r²SCAN, it missed 76 measured coefficients by 24 μV/K in the median, and nine in ten by under 100. Our checks add no k-points between the lines that a note describes, so a value can occasionally be off by several times what they show, above all where many bands cross near an edge, as in a supercell."}, "notes": ["The undoped values hang on the gap, and the coefficient above all on the assumption that electrons and holes have the same relaxation time. At 300 K they hold only for a perfect crystal, since a real one's defects can outnumber so few carriers.", "Each mass is that of one parabolic band with as many electrons and the same conductivity or Seebeck coefficient. Those are of the electrons alone, and count the undoped crystal's own among them.", "The values without an axis are for grains of all orientations side by side.", "While one sign of carrier conducts, the coefficient depends on how the relaxation time changes with energy, and not on its length. The second set of values has scattering in proportion to the density of states, which in doped crystals missed measurements by more, nearly always falling short, and sometimes had the wrong sign.", "The highest power factor is sought among the dopings of 10¹⁷ to 10²¹ per cm³ that give the coefficient the carriers' own sign, and leave the Fermi level within 0.5 eV of the gap.", "Doping only moves the Fermi level in the static crystal's bands, which is crude at 10²¹ per cm³. Phonon drag and polarons are left out, and whether the crystal can be so doped or so heated isn't calculated.", "The remaining notes are on the crystal's structure and ground state.", "With spin–orbit coupling a gap in r²SCAN+rVV10 is usually too narrow, so it needn't be nearer the real one than the gap without."], "caution": "Some of these results are doubtful; see the notes after them.", "structure": {"cell": {"a": 4.513, "b": 16.926, "c": 7.263}, "sites": [["Ca", "4a", 0, 0.02, 0], ["Ca", "4a", 0, 0.2028, 0.3053], ["Zn", "4a", 0, 0.4088, 0.159], ["Sb", "4a", 0, 0.1689, 0.7519], ["Sb", "4a", 0, 0.4319, 0.7804]], "relaxed_in": "r²SCAN+rVV10", "starting_structure": "a calculated one from the Open Quantum Materials Database"}, "values": {"net_doping_per_cm3": [1e+18, 1e+19, 1e+20, 1e+21], "seebeck_coefficient_microvolt_per_K": {"300 K": [-390, -200, -62, null], "600 K": [-234, -280, -116, null], "900 K": [-74, -232, -159, null]}, "seebeck_coefficient_with_scattering_by_density_of_states_microvolt_per_K": {"300 K": [-344, -158, -35, null], "600 K": [-172, -228, -71, null], "900 K": [-61, -182, -101, null]}, "seebeck_coefficient_by_axis_microvolt_per_K": {"a": {"300 K": [-390, -200, -62, null], "600 K": [-362, -283, -116, null], "900 K": [-228, -287, -161, null]}, "b": {"300 K": [-389, -200, -60, null], "600 K": [null, -266, -106, null], "900 K": [143, -92, -142, null]}, "c": {"300 K": [-390, -201, -64, null], "600 K": [15, -270, -118, null], "900 K": [130, -105, -162, null]}}, "conductivity_over_relaxation_time_1e18_per_ohm_m_s": {"300 K": [0.093, 0.92, 8.4, null], "600 K": [0.17, 0.88, 8.1, null], "900 K": [0.72, 1.1, 7.6, null]}, "conductivity_over_relaxation_time_by_axis_1e18_per_ohm_m_s": {"a": {"300 K": [0.21, 2.1, 19, null], "600 K": [0.32, 2.0, 19, null], "900 K": [1.3, 2.3, 17, null]}, "b": {"300 K": [0.029, 0.28, 2.6, null], "600 K": [0.071, 0.27, 2.4, null], "900 K": [0.38, 0.39, 2.2, null]}, "c": {"300 K": [0.038, 0.37, 3.5, null], "600 K": [0.1, 0.37, 3.4, null], "900 K": [0.54, 0.56, 3.2, null]}}, "undoped_seebeck_coefficient_microvolt_per_K": {"300 K": null, "600 K": -44, "900 K": -43}, "undoped_seebeck_coefficient_with_scattering_by_density_of_states_microvolt_per_K": {"300 K": null, "600 K": null, "900 K": -37}, "undoped_seebeck_coefficient_by_axis_microvolt_per_K": {"a": {"300 K": -478, "600 K": -272, "900 K": -208}, "b": {"300 K": null, "600 K": 201, "900 K": 170}, "c": {"300 K": 406, "600 K": 216, "900 K": 156}}, "undoped_conductivity_over_relaxation_time_1e18_per_ohm_m_s": {"300 K": 0.0022, "600 K": 0.14, "900 K": 0.71}, "undoped_conductivity_over_relaxation_time_by_axis_1e18_per_ohm_m_s": {"a": {"300 K": 0.0031, "600 K": 0.22, "900 K": 1.2}, "b": {"300 K": null, "600 K": 0.078, "900 K": 0.39}, "c": {"300 K": 0.0021, "600 K": 0.12, "900 K": 0.56}}, "undoped_carriers_of_each_sign_per_cm3": {"300 K": 1.2e+16, "600 K": 8.4e+17, "900 K": 4.8e+18}, "fermi_level_above_the_conduction_band_bottom_eV": {"300 K": [-0.05, 0.02, 0.16, null], "600 K": [-0.14, -0.03, 0.15, null], "900 K": [-0.16, -0.09, 0.12, null]}, "conductivity_mass_in_electron_masses": {"300 K": [0.3, 0.31, 0.33, null], "600 K": [0.32, 0.32, 0.35, null], "900 K": [0.35, 0.35, 0.37, null]}, "seebeck_mass_in_electron_masses": {"300 K": [0.45, 0.45, 0.46, null], "600 K": [0.45, 0.45, 0.46, null], "900 K": [0.47, 0.47, 0.48, null]}, "highest_power_factor_over_relaxation_time_1e10_W_per_m_K2_s": {"300 K": 4.1, "600 K": 11, "900 K": 20}, "doping_at_that_power_factor_per_cm3": {"300 K": 3e+19, "600 K": 7e+19, "900 K": 2e+20}, "seebeck_coefficient_at_that_power_factor_microvolt_per_K": {"300 K": -132, "600 K": -137, "900 K": -131}, "gap_of_these_bands_eV": 0.32}, "ground_state": {"method": "r²SCAN+rVV10", "program": "dft", "energy_above_hull_meV_per_atom": 0, "magnetic_order": "none"}, "notes_on_the_results": {"notes": ["The undoped crystal's own electrons and holes change the coefficient by 10 μV/K or more up to 10¹⁸ per cm³ at 600 K and up to 10¹⁹ at 900 K, and the second set's often at heavier doping and lower temperature too. Those values hang on the gap, and on giving electrons and holes the same relaxation time. r²SCAN usually makes a gap too narrow. HSE06 gives these bands a gap of 0.49 eV.", "The bands have a gap of 0.32 eV, against a gap of 0.49 eV without spin–orbit coupling.", "Within 0.3 eV of their bottom, the conduction bands have minima at the zone-boundary point k = (0, 1, 0) (one valley). Here k is in the reciprocal axes of the conventional cell. Valleys with a barrier of under 15 meV between them count as one. Where two bands cross, the interpolation can make the crossing look like a valley.", "The sums count the calculated bands' states within 1.2 eV of the band edges, with BoltzTraP2's limit on the Fermi function's argument (fd._FD_XMAX) set to 60. For the second set, our script finds the mean squared velocity at each energy in bins of 0.005 meV, on up to eight randomly shifted k-meshes.", "BoltzTraP2 interpolated the bands from 614 k-points that symmetry leaves distinct, and misses further points near the edges by about 1 meV. The crystal's lattice planes lie up to 8.5 Å apart, so each k-point near a band edge was put on a line of 16 across the zone, at right angles to those planes. As a check, the sums were repeated with lines of half as many, and with a Fourier series that is smoother from one line to the next, each time with other random shifts. That changes the given tables of Seebeck coefficients and conductivities by 5% or less, with a coefficient's size taken as at least 86 μV/K and at most 500. Any that it changes by over 5%, or doesn't give, is null, as is an axis's coefficient wherever its conductivity is. So is any mass or power factor that rests on one, or itself changes by over 10%, or whose best doping isn't settled.", "A Seebeck coefficient is also null where the Fermi level would lie over 0.5 eV beyond the gap, which wasn't calculated.", "The remaining notes are on the crystal's structure and ground state.", "In r²SCAN+rVV10, a gap as narrow as this crystal's is often half the real one, or less."]}, "run_times": {"this_property": ["r²SCAN single point, 2 runs (10 atoms): 13 s (40 k-points) and 23 s (160 k-points) on 4 vCPUs (AMD EPYC).", "r²SCAN single point with band energies (10 atoms, 120 k-points, bands at 83 k-points): 15 s on 16 vCPUs (AMD EPYC).", "r²SCAN single point with band energies, 3 runs (10 atoms, 120 k-points): from 19 s (bands at 8 k-points) to 22 s (bands at 16 k-points) on 4 vCPUs (AMD EPYC), summing to 61 s.", "r²SCAN+SOC single point with band energies, 4 runs (10 atoms, 80 k-points): from 34 s (bands at 37 k-points) to 78 s (bands at 73 k-points) on 16 vCPUs (Intel Xeon), summing to 4.1 min.", "r²SCAN+SOC single point with band energies, 2 runs (10 atoms, 80 k-points, bands at 185 k-points): 2.3 to 3.4 min each on 16 vCPUs (Intel Xeon).", "BoltzTraP2, band interpolation and Boltzmann transport, 3 runs (10 atoms, 16 bands): from 18 s to 31 s (both of those: 614 irreducible k-points) on 4 vCPUs (AMD EPYC), summing to 76 s.", "BoltzTraP2, band interpolation and search for valleys (10 atoms, 16 bands, 250 irreducible k-points): 8 s on 4 vCPUs (AMD EPYC).", "Together these used 2.9 vCPU-hours."]}}